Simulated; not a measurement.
{"formula": "PoO2", "space_group": "Fm-3m", "property": "point defect", "of": {"defect": "C on O's site"}, "method": {"name": "r²SCAN supercell at one k-point, searched from several starting structures in PBEsol, corrected for its size, and set against HSE06's band edges", "program": "VASP 6.6.1, with our DFT code for the band edges and the permittivity, and pydefect 0.10.1 for the correction", "known_error": "Twenty-four acceptors' levels were 0.26 eV from measured ones on average, and mostly too deep; formation energies were 0.5 eV off for Schottky and Frenkel pairs, nearly all in halides, and a like calculation of neutral oxygen vacancies was 0.8 eV off."}, "notes": ["Charges from +4 to −2 were calculated, in a supercell of 60 atoms whose images lie 10.2 Å apart. There, at one mean-value k-point, away from Γ, VASP relaxed 22 defect structures with PBEsol, and then, with r²SCAN, the best at each charge that the defect held. A relaxation stops, often at its first step in the second functional, once it is predicted to gain under 4 meV more in the first or 8 meV in the second, and that gain is counted. One that runs out of steps may have up to 50 meV left. The size correction (after Kumagai and Oba) uses a static permittivity of over 200.", "The band edges are HSE06's, by our DFT code, 2.6 eV apart. Aligned by the mean electrostatic potential, HSE06's valence-band top lies 0.51 eV below r²SCAN's, and its conduction-band bottom 0.13 eV above r²SCAN's, whose gap is 1.94 eV with the supercell's settings. These values leave out spin–orbit coupling, which narrows the ground state's gap by 0.62 eV. Unless it is said below, a deep level stays put while those edges move, so its depth changes by that edge's shift.", "The remaining notes are on the crystal's structure and ground state.", "A real form can lie above another if it is made at high pressure or temperature. DFT can also misrank two forms, as r²SCAN puts rutile above anatase, and hcp Co above bcc.", "Nearly all the compounds of Po from which the hull is built are copies of like elements' compounds, so a missing competing phase is likelier than usual.", "Without spin–orbit coupling, the gap in r²SCAN of a compound of Pb, Bi or Po can be far wider than the real one, as it is in PbTe and Bi₂Te₃.", "With spin–orbit coupling a gap in r²SCAN is usually too narrow, so it needn't be nearer the real one than the gap without."], "caution": "Some of these results are doubtful; see the notes after them.", "structure": {"cell": {"a": 5.453}, "sites": [["Po", "4a", 0, 0, 0], ["O", "8c", 0.25, 0.25, 0.25]], "relaxed_in": "r²SCAN", "starting_structure": "a measured one from the Crystallography Open Database"}, "values": {"stable_charges": null, "transition_levels": null, "formation_energy_with_fermi_level_at_valence_band_top_eV": null, "formation_energy_with_fermi_level_in_mid_gap_eV": null}, "ground_state": {"method": "r²SCAN", "program": "our DFT code", "energy_above_hull_meV_per_atom": 73, "magnetic_order": "none"}, "notes_on_the_results": {"notes": ["The defect's levels aren't settled, since at a charge of +3 a run didn't finish or didn't settle, and at a charge of +2 the whole cell rearranged. Started from the same rearrangement, the perfect supercell gains nothing that matters in PBEsol, so the rearrangement is the defect's own, and reaches too far for this cell.", "The study goes on without counting those runs of the defect, so none of the numbers below is settled. That leaves no calculated state at a charge of +2, though one there may be stable. It may lie far lower, so any formation energy below may be far too high, and any charge beyond those that were calculated is a guess. As the Fermi level rises through the gap, the defect's charge goes from +4 to −2. (+4/−2) isn't settled: at a charge of +3, the search for a trapped electron found only one that has at most a quarter of its orbital on any one atom, and whose depth this method can't give. The charge of −2 may not be stable at all, since the state at a charge of +2 may lie lower.", "At a charge of −2, it has 4 Po at 2.25 Å and 6 O at 2.74 to 2.83 Å, where O had 4 Po at 2.36 Å and 6 O at 2.73 Å. At a charge of +4, it has 4 O at 1.30 to 2.85 Å and 1 Po at 2.50 Å, where O had 4 Po at 2.36 Å and 6 O at 2.73 Å (of which 3 Po are now 2.70 to 2.85 Å away and 2 O are now 3.03 to 3.24 Å away), and lies 0.5 Å off the site, and 2 O atoms have moved 1.1 to 1.4 Å towards the defect's site.", "Formation energy, not settled: 1.94 eV with the Fermi level in mid-gap (−3.23 eV at the valence-band top and 3.51 eV at the conduction-band bottom), under the conditions of growth that favour the defect most, with chemical potentials, counted from the elements at 0 K, of −1.04 eV for C and −1.53 eV for O, in equilibrium with elemental Po and solid CO₂ from the Materials Project. Where the energy is below zero, the defect would form until it had moved the Fermi level.", "At a charge of +3 at least one starting structure didn't settle, or rearranged the whole cell, and is left out.", "These further numbers aren't settled. A state at a charge of +3 isn't counted, since a carrier might trap itself more deeply. A state at a charge of +2 isn't counted, since the whole cell rearranged. If they are counted, then by r²SCAN's own states, at +4, +3, +2, +1, 0, −1 and −2, the metastable (+3/+2) lies 0.70 eV below the conduction-band bottom, (+4/−2) lies 0.60 eV below the conduction-band bottom, the metastable (+4/+3) lies 0.22 eV below the conduction-band bottom and the uncounted state at a charge of +2 misses being stable by 0.28 eV. At a charge of +3 the search for a trapped electron found one that is bound by 0.27 eV, but only 16% of it lies on its leading atom. The distortion that traps the electron costs 1.10 eV, so that its light would peak at 1.21 eV.", "No charge more positive than +4 was calculated, though it may reach one, so a level may be missing, and the formation energy too high. Only the nearest neighbours are listed, so longer bonds may be left out.", "The remaining notes are on the crystal's structure and ground state.", "Its volume ends 9% smaller than in the measured structure from which it began, which is beyond the usual error.", "The crystal lies 73 meV per atom above another structure of this formula, one built by analogy with a form of TeO₂, in space group Pbca."]}, "run_times": {"this_property": ["Our DFT code, r²SCAN single point (3 atoms, 6×6×6 k-mesh): 2 s on 4 vCPUs (AMD EPYC).", "Our DFT code, HSE06 single point with band energies (3 atoms, 6×6×6 k-mesh, bands at 2 k-points): 9 s on 16 vCPUs (AMD EPYC).", "Our DFT code, r²SCAN single point with band energies (3 atoms, 432 k-points, bands at 4 k-points): 2 s on 4 vCPUs (AMD EPYC).", "Our DFT code, r²SCAN DFPT Γ-point phonons, permittivity and Born charges with their ground state (3 atoms, 6×6×6 k-mesh, 6×6×6 k-mesh for the field's response in a reduced basis, 10×10×10 k-mesh for the sum of the electric susceptibility): 22 s on 4 vCPUs (Intel Xeon 6975P-C).", "Our DFT code, r²SCAN DFPT Γ-point phonons with their ground state (3 atoms, 1,024 k-points): 1.9 min on 4 vCPUs (AMD EPYC 7R43).", "pydefect, finite-size charge corrections, 28 runs: 1 to 4 s each on 4 vCPUs, summing to 64 s.", "Its runs, timed or not, include those on the perfect crystal, and any on an element, but not those behind its hull of competing phases."]}}